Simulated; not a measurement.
{"material": "amorphous Ge₄₅Sb₁₈Se₃₇", "family": "infrared chalcogenide glasses", "design": {"base": "Ge", "second": "Sb", "second_percent": 18, "third": "Se", "third_percent": 37, "fourth": null, "fourth_percent": 0}, "nominal_atomic_percent": {"Ge": 45.0, "Sb": 18.0, "Se": 37.0}, "method": "One cell of this glass, which learned potentials quenched from the melt and DFT then relaxed. One cell's values scatter about the glass's. The melts were cooled under a load, which was chosen to bring six trial glasses near their measured densities. So fast a quench leaves more disorder than a real glass has, and the composition may really crystallise or unmix. VASP then calculated the cells in r²SCAN+rVV10 at one k-point, without spin. A cell counts as relaxed if no force is over 0.15 eV/Å. A learned potential proposes how the ions follow a strain or a field, and directions in which it slides are pinned. That can leave one cell's modulus a fifth too high. The moduli are Voigt's averages, an upper bound. Neighbours are counted within 0.4 Å of the sum of their covalent radii but not across four-membered rings, and their means are over the atoms. The mean bond length averages each kind of bond's median. The formation energy is from the elements' crystals and molecules, whose runs had their own cutoff and k-meshes, with no correction. The electrons' responses are plain r²SCAN's. The spectrum is of independent electrons on a finer mesh, with the empty bands raised by HSE06's shift. Tauc's line is fitted where α is 100,000 to 400,000 per cm. The index is at 1550 nm, from that spectrum alone. The index leaves out the defects' absorption, below the Tauc gap or under 0.25 eV in r²SCAN. A nearly gapless cell's index can be a fifth from the others'.", "check_against_measurements": {"summary": "Against measurements on chalcogenide films and glasses, this method's mean error, and its root-mean-square error in a change, were: density 3% low and 4% (32 cases, and 1 with no value); Young's modulus 14% low and 20% (32 cases); index 7% high and 11% (18 cases); dielectric constant κ 4% high and 24% (8 cases, and 2 with no value); Tauc gap 22% low and 29% (27 cases). Over amorphous materials of all sorts, they were 1% high and 2% for 50 bond lengths, and 1% high and 13% for 53 coordination numbers. Between like materials the Tauc gap did no better than predicting no change. There were too few cases to judge dielectric constant κ. No formation energy or thermal conductivity was compared.", "properties": {"density": {"bar": "met", "least_change_taken_as_resolved": "10%"}, "Young's modulus": {"bar": "missed, with an error in a change of 20%, against a bar of 13% and 44% for predicting no change", "least_change_taken_as_resolved": "22%"}, "refractive index": {"bar": "missed, with an error in a change of 11%, against a bar of 3.5% and 22% for predicting no change", "least_change_taken_as_resolved": "13%"}, "mean bond length": {"bar": "missed, with an error in a change of 2.7% among films, against a bar of 2% and 22% for predicting no change", "least_change_taken_as_resolved": "4%"}, "mean coordination number": {"bar": "missed, with an error in a change of 13% (15% among films), against a bar of 10% and 69% for predicting no change", "least_change_taken_as_resolved": "17%"}}, "failed": {"Tauc gap, between like materials": "an error in a change of 29%, against a bar of 9% and 24% for predicting no change"}}, "atoms_in_the_cell": {"Ge": 45, "Sb": 18, "Se": 37}, "density_g_per_cm3": 5.157, "youngs_modulus_gpa": 39.418, "mean_coordination": 3.1, "mean_bond_length_angstrom": 2.537, "formation_energy_ev_per_atom": -0.046, "refractive_index": 4.086, "tauc_gap_ev": 0.486, "bulk_modulus_gpa": 26.749, "shear_modulus_gpa": 15.712, "hse06_gap_between_levels_at_gamma_ev": 0.623, "failures": ["It gave no response to a field. Its ε∞ was very uneven or far too large, as a level in the gap can make it, and is left out."], "structure_from_the_learned_potential": {"cubic_cell_side_angstrom": 13.979, "positions_angstrom": {"Ge": [[5.525, 0.101, 0.426], [0.163, 1.69, 11.216], [2.618, 11.325, 13.943], [3.722, 4.834, 3.618], [11.67, 10.753, 4.315], [7.288, 6.357, 9.858], [0.023, 6.95, 3.188], [4.102, 11.71, 2.022], [13.941, 10.912, 3.202], [0.871, 11.972, 6.552], [10.754, 12.56, 0.599], [2.942, 10.553, 6.967], [1.406, 13.649, 10.335], [2.189, 3.31, 5.931], [8.988, 10.11, 9.708], [10.911, 5.798, 1.201], [8.209, 10.707, 12.026], [0.331, 11.877, 0.901], [3.238, 12.295, 11.487], [4.891, 10.857, 4.254], [3.783, 10.98, 9.308], [12.104, 4.813, 13.246], [1.615, 13.977, 7.872], [0.814, 6.436, 0.82], [5.715, 3.185, 10.426], [8.48, 4.427, 3.361], [3.902, 0.949, 8.004], [7.024, 8.668, 9.062], [6.844, 1.28, 2.229], [0.469, 2.051, 7.175], [13.068, 2.625, 9.151], [13.386, 5.978, 11.412], [5.71, 10.387, 12.567], [12.038, 0.655, 0.846], [10.856, 1.919, 2.626], [10.56, 6.314, 9.1], [11.344, 0.276, 6.406], [12.077, 1.243, 12.431], [8.071, 8.109, 0.732], [10.123, 12.11, 2.98], [1.434, 3.419, 12.503], [4.065, 8.391, 1.44], [9.963, 0.241, 4.272], [11.385, 8.676, 9.102], [7.519, 4.904, 7.934]], "Sb": [[4.023, 8.607, 5.379], [11.35, 4.405, 3.413], [13.129, 8.467, 6.887], [10.961, 13.482, 10.743], [8.839, 13.22, 12.759], [8.642, 12.297, 8.153], [5.628, 12.894, 8.73], [7.574, 11.205, 3.626], [10.636, 8.26, 4.38], [5.318, 4.276, 13.737], [11.951, 8.16, 1.87], [7.874, 8.337, 3.401], [13.661, 5.787, 5.665], [10.581, 1.648, 8.708], [7.379, 0.665, 4.796], [12.131, 11.661, 6.837], [6.697, 8.139, 6.46], [1.274, 9.645, 10.519]], "Se": [[0.354, 0.257, 1.264], [3.898, 0.062, 2.332], [5.671, 3.467, 2.307], [9.277, 5.981, 11.093], [13.976, 3.894, 0.49], [5.933, 8.008, 13.594], [3.54, 2.298, 9.971], [4.947, 9.094, 10.242], [13.817, 11.738, 10.094], [8.387, 2.959, 5.368], [1.163, 12.649, 4.287], [5.853, 5.622, 6.45], [9.612, 9.353, 13.432], [1.362, 8.394, 8.253], [8.477, 10.652, 6.188], [7.192, 2.645, 8.656], [9.748, 5.235, 7.138], [2.181, 5.651, 6.465], [6.365, 11.673, 1.013], [3.32, 2.549, 13.607], [1.849, 3.266, 3.577], [4.388, 12.429, 5.958], [4.405, 2.423, 6.201], [12.791, 5.13, 9.206], [12.979, 1.679, 5.368], [1.75, 5.563, 11.439], [12.79, 8.314, 11.2], [5.211, 5.521, 10.673], [8.827, 2.6, 1.501], [12.464, 11.262, 13.506], [1.363, 8.974, 3.597], [10.791, 3.221, 12.068], [5.442, 13.335, 11.36], [2.433, 8.958, 13.66], [6.88, 2.611, 12.411], [8.641, 5.81, 0.421], [3.217, 5.983, 1.363]]}}, "structure_relaxed_by_dft": {"cubic_cell_side_angstrom": 13.923, "positions_angstrom": {"Ge": [[5.455, 0.075, 0.343], [0.313, 1.667, 11.196], [2.578, 11.402, 13.877], [3.603, 4.947, 3.585], [11.572, 10.678, 4.378], [7.209, 6.249, 9.863], [13.817, 6.931, 3.224], [3.993, 11.69, 2.016], [13.83, 10.906, 3.237], [0.905, 11.896, 6.6], [10.719, 12.537, 0.593], [3.01, 10.528, 6.985], [1.702, 13.628, 10.406], [2.134, 3.261, 5.882], [9.065, 9.963, 9.618], [10.809, 5.796, 1.201], [8.28, 10.677, 11.897], [0.347, 11.883, 0.966], [3.842, 12.531, 11.536], [4.835, 10.705, 4.146], [3.767, 11.006, 9.366], [12.015, 4.822, 13.2], [1.653, 13.883, 7.916], [0.703, 6.468, 0.863], [5.682, 3.051, 10.484], [8.339, 4.406, 3.407], [3.97, 0.86, 7.866], [7.064, 8.539, 8.968], [6.782, 1.276, 2.132], [0.478, 1.964, 7.156], [13.081, 2.562, 9.164], [13.226, 6.042, 11.362], [5.776, 10.405, 12.379], [12.017, 0.675, 0.856], [10.835, 1.964, 2.626], [10.456, 6.118, 9.072], [11.264, 0.299, 6.367], [12.135, 1.239, 12.392], [7.979, 8.111, 0.679], [10.088, 12.024, 2.956], [1.416, 3.52, 12.454], [3.956, 8.404, 1.461], [9.943, 0.229, 4.206], [11.245, 8.46, 9.095], [7.361, 4.778, 7.942]], "Sb": [[3.927, 8.513, 5.38], [11.293, 4.445, 3.428], [13.04, 8.509, 6.931], [11.005, 13.431, 10.664], [8.841, 13.211, 12.62], [8.967, 12.079, 7.918], [5.785, 12.778, 8.385], [7.575, 11.175, 3.624], [10.51, 8.161, 4.324], [5.363, 4.362, 13.753], [11.815, 8.187, 1.807], [7.758, 8.303, 3.314], [13.437, 5.775, 5.734], [10.576, 1.654, 8.67], [7.355, 0.526, 4.655], [12.038, 11.662, 6.902], [6.582, 7.895, 6.402], [1.616, 9.67, 10.452]], "Se": [[0.397, 0.348, 1.274], [3.854, 0.123, 2.313], [5.655, 3.482, 2.388], [9.208, 5.804, 11.082], [13.913, 3.918, 0.518], [5.852, 8.103, 13.484], [3.524, 2.264, 9.794], [5.053, 9.075, 10.197], [0.084, 11.721, 10.463], [8.147, 2.874, 5.365], [1.032, 12.696, 4.342], [5.557, 5.456, 6.601], [9.601, 9.335, 13.417], [1.287, 8.253, 8.283], [8.415, 10.33, 6.114], [7.195, 2.533, 8.738], [9.532, 5.326, 7.032], [2.027, 5.566, 6.543], [6.294, 11.619, 0.984], [3.38, 2.637, 13.39], [1.763, 3.343, 3.523], [4.29, 12.302, 5.796], [4.323, 2.31, 6.002], [12.726, 5.072, 9.145], [12.884, 1.736, 5.363], [1.678, 5.669, 11.395], [12.544, 8.341, 11.172], [5.159, 5.41, 10.754], [8.78, 2.652, 1.521], [12.442, 11.226, 13.507], [1.279, 8.935, 3.612], [10.744, 3.157, 12.073], [6.062, 13.554, 10.849], [2.318, 8.996, 13.652], [6.871, 2.61, 12.502], [8.515, 5.794, 0.415], [3.133, 5.987, 1.292]]}}, "run_times": ["melt and quench on a learned NEP in LAMMPS, and an anneal on PET-MAD-S 1.6, 6 runs (100 atoms): 1,100 to 1,504 s each on 4 vCPUs (AMD EPYC).", "r²SCAN+rVV10 relaxation in VASP, 6 runs (100 atoms): 547 to 1,253 s each on 16 vCPUs (AMD EPYC, Intel Xeon).", "r²SCAN response to a field in VASP, with no result: 120 s on 16 vCPUs (AMD EPYC).", "r²SCAN+rVV10 elastic constants in VASP, 6 runs (100 atoms): 583 to 1,071 s each on 16 vCPUs (AMD EPYC, Intel Xeon).", "HSE06 levels in VASP, 4 runs (100 atoms): 107 to 168 s each on 16 vCPUs (AMD EPYC, Intel Xeon).", "r²SCAN optical spectrum in VASP, 4 runs (100 atoms): 533 to 1,524 s each on 16 vCPUs (AMD EPYC).", "r²SCAN response to a field in VASP, 3 runs (100 atoms): 3,348 to 4,710 s each on 16 vCPUs (AMD EPYC).", "r²SCAN+rVV10 force constants in VASP, 3 runs (100 atoms): 516 to 1,012 s each on 16 vCPUs (AMD EPYC)."]}